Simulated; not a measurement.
{"formula": "MgBi2", "space_group": "C2/m", "property": "optical response and colour of a metal", "method": {"name": "r²SCAN+rVV10", "program": "dft", "known_error": "In our tests on 21 metals, its reflectance near 633 nm missed the measured one by 4 percentage points in the median, but by 19 to 28 in copper, TiN and AuAl₂, and in an earlier test by 38 in VN."}, "notes": ["The spectrum is that of independent particles, without local fields or spin–orbit coupling. The free electrons' damping isn't calculated, but taken as 0.1 eV. The transitions between bands are smeared by 0.1 eV, and their lifetimes, which would smooth peaks and dips, are left out.", "A reflectance is a flat surface's at normal incidence, and the colour is that of its mirror reflection in daylight. They and ε are means over polarisations. The film is free-standing and has that mean ε, and the sunlight is AM1.5G. The sphere is far smaller than the wavelength, and a value for a range is a mean over photon energy. The dip is the lowest clear local minimum from 390 to 750 nm, and its place is only rough.", "The lowest plasmon is taken as the first energy at which ε₁ rises through zero with an ε₂ under 2, or under 5 if that zero is sharp. The strongest peak of energy loss can lie far higher. Over 8 eV ε₁ often grazes zero, so the plasmon can be many eV wide, and another zero could have counted. Its energy hasn't been tested against measurement."], "caution": "The crystal's structure or ground state is in some doubt; see the notes after the results.", "values": {"unscreened_plasma_energy_of_free_electrons_eV": 5.34, "least_unscreened_plasma_energy_over_polarisations_eV": 2.88, "polarisation_of_plasmon_and_onset": "in the direction in which the crystal conducts best", "lowest_plasmon_eV": 13.64, "interband_onset_eV": null, "reflectance_percent": {"450 nm": 57, "550 nm": 60, "633 nm": 61, "650 nm": 61}, "permittivity_at_633_nm": {"ε1": -6.8, "ε2": 20}, "dip_in_reflectance": {"wavelength_nm": 410, "reflectance_percent": 56}, "interband_ε2": {"0.5 eV": 59, "0.75 eV": 51, "1 eV": 38, "1.25 eV": 28, "1.5 eV": 25, "2 eV": 19, "3 eV": 15, "5 eV": 5.7}, "plasmonic_quality_−ε1/ε2_at_633_nm": 0.34, "colour_CIELAB": {"L*": 82, "a*": 0, "b*": 2, "C*": 2}, "sunlight_absorbed_by_an_opaque_piece_percent": 36, "daylight_through_a_10_nm_film_percent": 24, "width_of_hyperbolic_range_eV": 0.0, "absorption_of_a_small_sphere_in_water_um2_per_um3": {"400 to 700 nm": 13, "700 to 1350 nm": 4.3}, "mean_interband_ε2_from_800_to_2500_nm": 40}, "structure": {"cell": {"a": 13.756, "b": 3.518, "c": 7.697, "beta": 108.8}, "sites": [["Mg", "4i", 0.2102, 0, 0.1531], ["Bi", "4i", 0.1572, 0, 0.5212], ["Bi", "4i", 0.4382, 0, 0.1408]], "relaxed_in": "r²SCAN+rVV10", "starting_structure": "a calculated one from the Materials Project"}, "ground_state": {"method": "r²SCAN+rVV10", "program": "dft", "energy_above_hull_meV_per_atom": 147, "magnetic_order": "none"}, "notes_on_the_results": {"notes": ["The free electrons' plasma energy is 5.34 eV (7.1 along b, 5.1 at 33° from c and 2.9 at 52° from a). The plasmon is given for light polarised in the direction in which the crystal conducts best. With the transitions between bands, the lowest plasmon lies at 13.64 eV, where that polarisation's ε₁ rises through zero and ε₂, with the free electrons' part, is 0.52.", "For light polarised in the direction in which the crystal conducts best, the ε₂ of the transitions between bands is already over 1 at 0.3 eV, the lowest energy that is looked at, so no onset is given. A clear window, in which it stays under 1 just above the plasmon, is looked for only where the plasmon lies under 5 eV.", "At 633 nm, by axis, ε is −19 + 21i along b, −9.3 + 24i at 27° from a and 8.2 + 14i at 46° from c. Depending on the polarisation, the reflectance runs from 43 to 74%, a contrast of 32 points by the unrounded values.", "The absorption of a small sphere of it in water has no strong, clear peak between 0.5 and 5 eV, but rises to 71 μm² per μm³ by 5 eV. The sphere's plasmon needs ε₁ near −3.5 and a small ε₂.", "From 0.46 eV to 3.18 eV, ε₁ is negative for one polarisation and positive for another. But to count as hyperbolic it has to be larger in size than ε₂ in both, and no such range is 0.05 eV wide. Within that stretch it comes nearest at 2.00 eV, where ε is −19 + 20i along b and 8.8 + 15i at 46° from c.", "The remaining notes are on the crystal's structure and ground state.", "Another structure of this formula, one from the Materials Project in space group C2/m too but with its atoms arranged differently, lies 36 meV per atom below the crystal."]}, "run_times": {"this_property": ["r²SCAN+rVV10 single point with independent-particle optics (6 atoms, 392 k-points, 49 empty bands, k·p interpolation between the k-points): 4.4 min on 16 vCPUs (AMD EPYC)."]}}